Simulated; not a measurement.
{"material": "amorphous SiO₂/largely crystalline HfO₂ with an oxide layer of 75% Al and 25% W", "family": "dipole layers between amorphous silica and largely crystalline hafnia", "design": {"dopant": "W", "codopant": "Al", "share": 75}, "added_cations_1e14_per_cm2": {"Al": 5.44, "W": 1.81}, "method": "Learned potentials made this structure. NEP89 quenched the two films, and PET-MAD relaxed them, and then, with every mass set to 25 u, melted the middle of the stack at 5000 K, held it at 3200 K for 4.5 ps, cooled it to 1400 K in 9 ps and then to 100 K, and relaxed it. r²SCAN at 500 eV (PAW, Γ point, dipole correction) then relaxed it for up to 12 steps, towards 0.12 eV/Å. Atoms tagged 0 stayed where the potentials put them, and those tagged 2 moved as one body. The undoped stacks' and crystalline oxides' values were calculated beforehand in the DFT code, with the same PAW files. A threshold shift is the vacuum step of a blank, which is the same stack with a layer of HfO₂, less this stack's.", "check_against_measurements": "This method missed its check: for six elements, differences between mean shifts were 0.32 V off, where 0.25 was allowed and predicting no change gives 0.44. That supports a large change's direction, and not its size. The other quantities are unchecked. Measured with Al alone, in other stacks: +40 mV for each 10¹⁴/cm² (Suarez-Segovia et al., IEEE Electron Device Letters), and +0.12 V for 0.56 nm of its oxide (Zheng et al., IEEE Transactions on Electron Devices, 2022). No measured shift was compared for W.", "limits": "There is no silicon channel, gate metal or fixed charge, and the layer was put at the interface by hand. The potentials have no explicit long-range electrostatics. PET-MAD's energies favour large dipoles more than r²SCAN's do, so it probably exaggerates differences between layers. The slab's free faces can set its gap. The melt's height is fixed by an assumed volume for each oxide, which the added thickness mostly repeats.", "note": "This is one small glass. Its step scatters from glass to glass by 0.6 to 1.2 V, depending on the layer, so only the mean of many is a prediction. A state's shares are as the DFT code divides it among the atoms, and another division would give other shares.", "zero_of_the_shifts": "The blank only adds HfO₂ to HfO₂, which should shift nothing, yet its vacuum step lies 0.26 ± 0.05 V from that of the stack with no layer, for an unknown cause. So the zero of these shifts is unsure by about that much, and those from the blank were mostly more negative than the measured ones.", "threshold_shift_of_all_cells_V": {"mean": 0.065, "standard_error": 0.077, "cells": 125, "mean_from_the_stack_with_no_layer": 0.329}, "r2SCAN": {"vacuum_step_hafnia_less_silica_eV": -1.013, "slab_gap_eV": 2.794, "highest_filled_state_shares": {"O": 0.96, "Si": 0.01, "Hf": 0.02, "W": 0.0, "Al": 0.01}, "lowest_empty_state_shares": {"O": 0.39, "Si": 0.03, "Hf": 0.0, "W": 0.57, "Al": 0.0}, "threshold_shift_V": -0.883, "largest_force_left_eV_per_angstrom": 0.118, "dopants": {"Al": {"effective_coordination_number": 3.8, "oxygen_bond_angstrom": 1.773, "share_of_its_oxygens_on_Si": 0.59, "share_of_its_oxygens_on_Hf": 0.29}, "W": {"effective_coordination_number": 4.92, "oxygen_bond_angstrom": 1.844, "share_of_its_oxygens_on_Si": 0.67, "share_of_its_oxygens_on_Hf": 0.11}}, "Si_O_Si_bridges": 39, "oxygens_on_one_Si": 18, "O_O_bonds": 0}, "structure_from_the_learned_potentials": {"cell_angstrom": [10.5, 10.5, 29.0], "elements": "O O O O Si Si O Si Si Si Si O O Si O O O O Si O O O Si O O O Si Si O Si Si Si Si O O O O Si O O O Si O Si O O O O Si O O O O O O Si Si O Si O O O O O Si O O O O Si O O Hf O O O O O O O O O O O O O O Hf O Hf O Hf O O Hf O O O O O Hf Hf O Hf O O O O O Hf O Hf Hf Hf O Hf O Hf O Hf O O O O O O Hf Hf Hf O Hf O O O Hf Hf Hf O O O O Hf Hf O O O W Al O O O O O Al O O O Al O O Al O Al O W O Al", "tags": "11100110101111110100100100100100010101110111101110000011010011101010010111211112112221122211221212112121222222211222121212121112221211212112111211111111111111111111111", "positions_angstrom": [[1.651, 5.402, 13.707], [8.416, 0.779, 14.958], [0.024, 7.169, 12.71], [1.158, 9.436, 7.263], [10.282, 9.322, 8.069], [6.471, 6.118, 12.736], [5.07, 6.092, 13.558], [3.871, 9.848, 6.577], [1.857, 6.304, 15.029], [7.702, 5.45, 6.529], [3.59, 0.328, 9.372], [4.066, 7.406, 10.697], [1.279, 5.769, 11.022], [6.274, 8.988, 13.23], [6.083, 1.965, 11.056], [1.762, 3.313, 10.569], [6.388, 6.367, 6.33], [0.424, 1.278, 11.456], [8.786, 3.986, 8.922], [4.925, 8.612, 6.407], [10.259, 4.518, 9.245], [4.45, 1.598, 8.899], [5.206, 7.167, 7.09], [8.53, 0.889, 10.581], [5.641, 7.363, 8.655], [8.546, 9.056, 5.489], [3.764, 8.724, 11.563], [4.771, 2.083, 7.386], [7.656, 3.997, 5.794], [1.239, 4.646, 9.867], [1.164, 9.407, 5.651], [3.706, 4.853, 7.986], [9.131, 0.048, 5.892], [4.708, 5.046, 9.268], [3.899, 6.18, 7.05], [8.079, 3.486, 10.277], [9.299, 10.493, 7.522], [1.87, 0.593, 15.43], [5.478, 1.572, 13.715], [7.073, 7.646, 12.877], [9.624, 7.906, 7.609], [9.922, 0.126, 10.884], [2.194, 8.814, 11.973], [7.66, 2.167, 11.109], [4.252, 10.108, 10.721], [0.422, 7.996, 5.243], [2.136, 0.852, 9.736], [6.225, 6.016, 11.111], [5.194, 6.45, 9.95], [3.931, 3.467, 7.154], [6.352, 2.299, 7.253], [4.395, 0.877, 6.342], [0.125, 0.099, 5.186], [2.744, 9.601, 5.392], [6.894, 10.31, 12.577], [1.891, 1.802, 11.039], [9.46, 7.758, 5.973], [9.921, 9.602, 12.148], [7.792, 2.586, 6.6], [8.871, 6.288, 5.753], [3.336, 6.177, 15.622], [8.066, 2.397, 12.749], [7.465, 5.042, 13.338], [8.246, 1.367, 5.61], [4.713, 5.458, 15.042], [8.867, 2.793, 7.811], [8.842, 1.839, 17.682], [2.251, 5.004, 8.684], [7.91, 5.144, 8.134], [0.593, 5.656, 12.487], [3.472, 9.816, 8.165], [10.376, 9.65, 9.652], [1.83, 2.355, 18.598], [2.0, 9.767, 16.333], [1.427, 9.459, 23.812], [10.045, 4.467, 12.556], [0.542, 8.094, 18.543], [8.136, 7.524, 18.49], [5.7, 7.923, 17.969], [6.669, 5.961, 23.814], [3.07, 9.435, 20.086], [9.334, 3.546, 15.259], [1.741, 7.709, 21.995], [9.484, 9.464, 23.762], [9.481, 5.968, 23.769], [6.148, 0.492, 18.316], [0.799, 5.88, 16.235], [5.522, 0.711, 23.383], [4.272, 4.218, 21.802], [8.114, 5.964, 22.292], [5.621, 9.347, 20.152], [4.421, 7.669, 19.647], [4.271, 0.711, 21.796], [6.997, 4.213, 21.999], [6.794, 6.062, 17.786], [6.996, 0.712, 21.998], [5.611, 6.034, 19.646], [4.227, 5.971, 23.76], [8.428, 5.81, 20.249], [3.048, 4.168, 18.241], [5.525, 4.213, 23.386], [4.544, 0.659, 19.71], [6.995, 7.713, 22.001], [4.569, 4.229, 19.652], [1.744, 0.711, 21.994], [9.524, 0.712, 21.808], [9.483, 2.462, 23.763], [6.67, 9.463, 23.814], [1.742, 4.215, 21.989], [2.859, 9.46, 22.278], [4.228, 9.464, 23.751], [9.544, 0.994, 19.638], [2.005, 9.434, 18.24], [0.279, 0.711, 23.389], [9.523, 4.215, 21.809], [5.521, 7.712, 23.387], [3.216, 1.418, 15.332], [0.28, 4.212, 23.39], [8.626, 9.578, 20.052], [0.277, 7.71, 23.393], [0.698, 0.463, 18.708], [1.426, 5.957, 23.813], [8.248, 2.558, 20.058], [1.426, 2.464, 23.806], [8.652, 4.896, 17.708], [3.052, 2.462, 20.187], [6.826, 2.372, 18.003], [2.862, 5.962, 22.281], [8.111, 9.463, 22.29], [4.229, 2.463, 23.75], [9.56, 4.22, 19.58], [6.67, 2.462, 23.81], [3.202, 0.822, 18.22], [6.048, 4.202, 18.179], [8.114, 2.462, 22.289], [9.616, 7.475, 19.742], [2.861, 2.464, 22.276], [6.093, 2.199, 16.233], [0.51, 3.916, 17.859], [9.524, 7.709, 21.808], [0.403, 5.795, 19.69], [1.915, 5.885, 18.377], [7.004, 9.222, 18.696], [4.271, 7.711, 21.798], [5.881, 5.832, 16.071], [4.361, 3.931, 14.859], [0.749, 8.847, 13.238], [9.439, 1.794, 15.973], [8.116, 7.29, 15.971], [0.324, 2.572, 19.982], [1.371, 10.439, 13.966], [3.03, 7.565, 18.127], [0.668, 1.533, 16.02], [7.21, 1.118, 13.753], [1.658, 7.843, 14.534], [8.404, 9.732, 17.138], [3.088, 5.955, 20.122], [4.854, 1.325, 12.078], [4.681, 8.896, 12.891], [9.797, 8.937, 14.627], [9.997, 4.628, 16.57], [3.158, 1.672, 12.019], [4.703, 2.291, 15.172], [6.551, 9.257, 14.842], [8.275, 8.964, 15.55], [5.534, 2.422, 19.749], [8.746, 3.919, 13.529]]}, "structure_after_r2SCAN": {"cell_angstrom": [10.5, 10.5, 29.0], "elements": "O O O O Si Si O Si Si Si Si O O Si O O O O Si O O O Si O O O Si Si O Si Si Si Si O O O O Si O O O Si O Si O O O O Si O O O O O O Si Si O Si O O O O O Si O O O O Si O O Hf O O O O O O O O O O O O O O Hf O Hf O Hf O O Hf O O O O O Hf Hf O Hf O O O O O Hf O Hf Hf Hf O Hf O Hf O Hf O O O O O O Hf Hf Hf O Hf O O O Hf Hf Hf O O O O Hf Hf O O O W Al O O O O O Al O O O Al O O Al O Al O W O Al", "tags": "11100110101111110100100100100100010101110111101110000011010011101010010111211112112221122211221212112121222222211222121212121112221211212112111211111111111111111111111", "positions_angstrom": [[1.538, 5.283, 13.685], [8.398, 0.675, 14.936], [-0.036, 7.127, 12.718], [1.158, 9.436, 7.263], [10.282, 9.322, 8.069], [6.396, 6.021, 12.724], [4.961, 6.0, 13.492], [3.871, 9.848, 6.577], [1.768, 6.174, 15.008], [7.702, 5.45, 6.529], [3.578, 0.331, 9.367], [4.046, 7.41, 10.665], [1.248, 5.74, 11.032], [6.297, 8.886, 13.241], [6.078, 1.849, 11.02], [1.691, 3.284, 10.515], [6.388, 6.367, 6.33], [0.399, 1.245, 11.45], [8.786, 3.986, 8.922], [4.925, 8.612, 6.407], [10.241, 4.553, 9.23], [4.45, 1.598, 8.899], [5.206, 7.167, 7.09], [8.527, 0.822, 10.544], [5.641, 7.363, 8.655], [8.546, 9.056, 5.489], [3.748, 8.701, 11.574], [4.771, 2.083, 7.386], [7.656, 3.997, 5.794], [1.221, 4.649, 9.851], [1.164, 9.407, 5.651], [3.706, 4.853, 7.986], [9.131, 0.048, 5.892], [4.708, 5.04, 9.259], [3.899, 6.18, 7.05], [8.069, 3.426, 10.255], [9.299, 10.493, 7.522], [1.799, 0.505, 15.447], [5.43, 1.37, 13.63], [7.052, 7.508, 12.935], [9.624, 7.906, 7.609], [9.917, 0.073, 10.886], [2.189, 8.771, 12.007], [7.648, 2.09, 11.072], [4.22, 10.125, 10.747], [0.422, 7.996, 5.243], [2.118, 0.839, 9.717], [6.201, 5.995, 11.092], [5.179, 6.448, 9.94], [3.931, 3.467, 7.154], [6.352, 2.299, 7.253], [4.395, 0.877, 6.342], [0.125, 0.099, 5.186], [2.744, 9.601, 5.392], [7.036, 10.143, 12.6], [1.85, 1.791, 11.016], [9.46, 7.758, 5.973], [9.938, 9.542, 12.135], [7.792, 2.586, 6.6], [8.871, 6.288, 5.753], [3.24, 5.947, 15.582], [8.03, 2.295, 12.712], [7.328, 4.886, 13.313], [8.246, 1.367, 5.61], [4.632, 5.308, 14.957], [8.867, 2.793, 7.811], [8.652, 1.738, 17.63], [2.251, 5.004, 8.684], [7.91, 5.144, 8.134], [0.505, 5.612, 12.468], [3.472, 9.816, 8.165], [10.393, 9.62, 9.65], [1.523, 2.174, 18.486], [1.815, 9.644, 16.3], [1.103, 9.265, 23.725], [9.918, 4.455, 12.496], [0.228, 7.908, 18.479], [7.831, 7.344, 18.373], [5.396, 7.703, 17.905], [6.346, 5.767, 23.727], [2.767, 9.241, 20.005], [9.236, 3.446, 15.196], [1.418, 7.514, 21.908], [9.161, 9.27, 23.675], [9.157, 5.774, 23.682], [5.866, 0.324, 18.211], [0.653, 5.77, 16.182], [5.198, 0.517, 23.296], [3.948, 4.024, 21.715], [7.79, 5.77, 22.205], [5.327, 9.158, 20.047], [4.119, 7.474, 19.568], [3.948, 0.517, 21.71], [6.673, 4.019, 21.912], [6.504, 5.846, 17.802], [6.672, 0.518, 21.911], [5.284, 5.816, 19.592], [3.904, 5.777, 23.673], [8.079, 5.612, 20.137], [2.746, 3.978, 18.164], [5.202, 4.019, 23.299], [4.253, 0.48, 19.631], [6.672, 7.519, 21.914], [4.25, 4.004, 19.577], [1.421, 0.517, 21.908], [9.2, 0.518, 21.721], [9.16, 2.268, 23.676], [6.347, 9.269, 23.727], [1.418, 4.021, 21.902], [2.536, 9.266, 22.191], [3.905, 9.27, 23.664], [9.254, 0.795, 19.56], [1.707, 9.236, 18.186], [-0.045, 0.516, 23.302], [9.199, 4.021, 21.722], [5.197, 7.518, 23.3], [3.166, 1.298, 15.357], [-0.044, 4.017, 23.303], [8.293, 9.378, 19.974], [-0.047, 7.516, 23.306], [0.405, 0.25, 18.665], [1.102, 5.763, 23.726], [7.941, 2.363, 19.968], [1.102, 2.27, 23.719], [8.39, 4.756, 17.619], [2.752, 2.273, 20.096], [6.595, 2.188, 17.954], [2.538, 5.768, 22.194], [7.788, 9.269, 22.204], [3.905, 2.269, 23.664], [9.262, 4.035, 19.493], [6.346, 2.268, 23.723], [2.91, 0.642, 18.16], [5.722, 3.983, 18.083], [7.79, 2.268, 22.202], [9.287, 7.294, 19.658], [2.537, 2.27, 22.189], [6.056, 2.025, 16.11], [0.231, 3.817, 17.801], [9.2, 7.515, 21.721], [0.073, 5.626, 19.649], [1.602, 5.694, 18.35], [6.693, 9.039, 18.577], [3.947, 7.517, 21.712], [5.808, 5.703, 15.981], [4.362, 3.77, 14.718], [0.719, 8.788, 13.276], [9.355, 1.727, 15.962], [8.218, 7.187, 15.816], [0.025, 2.387, 19.876], [1.354, 10.415, 13.951], [2.723, 7.37, 18.056], [0.616, 1.472, 16.102], [7.192, 1.002, 13.721], [1.657, 7.729, 14.518], [8.255, 9.588, 17.15], [2.772, 5.763, 20.053], [4.788, 1.265, 11.996], [4.714, 8.848, 12.861], [9.854, 8.939, 14.66], [9.772, 4.577, 16.502], [3.121, 1.703, 11.989], [4.654, 2.129, 15.073], [6.52, 9.139, 14.864], [8.267, 8.882, 15.523], [5.253, 2.225, 19.687], [8.661, 3.827, 13.475]]}, "run_times": ["melt and quench of 2 cells with the learned potential PET-MAD, 64 runs (167 atoms): 2,477 to 5,431 s each on 4 vCPUs (AMD EPYC, Intel Xeon).", "r²SCAN relaxation, 128 runs (167 atoms): 90 to 1,024 s each on 16 vCPUs (AMD EPYC, Intel Xeon).", "HSE06 single point, 4 runs (167 atoms): 403 to 511 s each on 16 vCPUs (AMD EPYC)."]}